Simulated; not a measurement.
{"formula": "CsLi2(NH2)3", "space_group": "Cmcm", "property": "electric field gradients and quadrupole couplings", "method": {"name": "r²SCAN+rVV10", "program": "dft", "known_error": "In our tests on 74 crystals, 83 quadrupole couplings of various elements lay typically 10% from the measured ones, and within 25% four times in five, though small ones can be far off."}, "notes": ["The gradients are for atoms at rest. Vzz is the tensor's principal value of largest size. A coupling is the size of eQVzz/h, for the isotope's tabulated quadrupole moment Q (Stone, IAEA, INDC(NDS)-0833, 2021). A site's number counts its element's sites in the structure's order.", "Our tests had no ²H, and no ¹⁴N in a molecule. Where water or a CH₃, NH₃ or NH₄ group turns, a measured coupling is an average, and can be far smaller.", "The remaining notes are on the crystal's structure and ground state.", "The gap in r²SCAN+rVV10 is typically 20 to 30% too narrow, by our tests."], "caution": "The crystal's structure or ground state is in some doubt; see the notes after the results.", "structure": {"cell": {"a": 8.626, "b": 10.992, "c": 5.362}, "sites": [["Cs", "4c", 0, 0.2052, 0.25], ["Li", "8e", 0.3561, 0, 0], ["N", "4c", 0, 0.5966, 0.25], ["N", "8g", 0.2268, 0.9027, 0.25], ["H", "8g", 0.0913, 0.6559, 0.25], ["H", "8g", 0.1181, 0.9397, 0.25], ["H", "8g", 0.2026, 0.812, 0.25]], "relaxed_in": "r²SCAN+rVV10", "starting_structure": "a measured one from the Crystallography Open Database"}, "values": {"sites": {"Cs": {"Vzz_1e21_V_per_m2": -1.4, "asymmetry": 0.28, "isotope": "133Cs", "quadrupole_coupling_size_MHz": 0.116, "highest_NQR_line_MHz": 0.025}, "Li": {"Vzz_1e21_V_per_m2": 0.21, "asymmetry": 0.44, "isotope": "7Li", "quadrupole_coupling_size_MHz": 0.206, "highest_NQR_line_MHz": 0.106}, "N1": {"Vzz_1e21_V_per_m2": -8.18, "asymmetry": 0.75, "Vzz_axis": "along c", "isotope": "14N", "quadrupole_coupling_size_MHz": 4.04, "highest_NQR_line_MHz": 3.79}, "N2": {"Vzz_1e21_V_per_m2": -7.83, "asymmetry": 0.78, "Vzz_axis": "along c", "isotope": "14N", "quadrupole_coupling_size_MHz": 3.87, "highest_NQR_line_MHz": 3.65}, "H1": {"Vzz_1e21_V_per_m2": 3.81, "asymmetry": 0.13, "isotope": "2H", "quadrupole_coupling_size_MHz": 0.263, "highest_NQR_line_MHz": 0.206}, "H2": {"Vzz_1e21_V_per_m2": 3.91, "asymmetry": 0.13, "isotope": "2H", "quadrupole_coupling_size_MHz": 0.27, "highest_NQR_line_MHz": 0.211}, "H3": {"Vzz_1e21_V_per_m2": 3.95, "asymmetry": 0.15, "isotope": "2H", "quadrupole_coupling_size_MHz": 0.273, "highest_NQR_line_MHz": 0.215}}}, "ground_state": {"method": "r²SCAN+rVV10", "program": "dft", "energy_above_hull_meV_per_atom": 0, "magnetic_order": "none"}, "notes_on_the_results": {"notes": ["By Löwdin's projections, N1's p orbital along the axis of Vzz holds 1.81 electrons, and the two across it 1.38 each on average; N2's p orbital along the axis of Vzz holds 1.78 electrons, and the two across it 1.36 each on average. These counts move charge from anions to cations, so they compare only between sites with like neighbours, and to about 0.03 electron. In our tests such counts followed large changes of a gradient, but not always those of about 10%.", "The remaining notes are on the crystal's structure and ground state.", "Learned potentials relaxed some other structures of this formula and put them higher, and DFT didn't calculate them, so one may still be lower."]}, "run_times": {"this_property": ["r²SCAN+rVV10 single point with electric field gradients (24 atoms, 180 k-points): 8 s on 16 vCPUs (AMD EPYC).", "r²SCAN+rVV10 single point (24 atoms, 180 k-points): 10 s on 16 vCPUs (AMD EPYC).", "Together these used 4.8 vCPU-minutes."]}}